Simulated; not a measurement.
{"formula": "Pu3Br3F5", "space_group": "P-62m", "property": "magnetic ground state among collinear orders", "method": {"name": "r²SCAN+U (U = 1 eV on Pu)", "program": "dft", "known_error": "Our tests don't give its error for the magnetic order of a compound of Np or Pu, and it can choose the wrong order, or give one to a crystal that really has none."}, "notes": ["The moments are spins alone, and a site's is that within a sphere whose radius is about 0.4 of its atom's shortest bond.", "The values with spin–orbit coupling rest on a further run, with no atom moved and the spins started along c. All the others leave it out. A small change in an actinide's spin doesn't show that the coupling matters little.", "The polarisation is averaged over about 0.1 eV.", "The moments on plutonium are the spins alone, without the orbital moment, which opposes the spin and is usually as large or larger. The real moments on plutonium, and their order, may be quite different, and in many such metals they vanish. With five 5f electrons plutonium's real moment is about 1 μB at most, and with six it is zero, so a larger spin here doesn't mean a larger real moment."], "caution": "Some of these results are doubtful; see the notes after them.", "structure": {"cell": {"a": 7.37, "c": 5.807}, "sites": [["Pu", "3f", 0.3549, 0, 0], ["Br", "3g", 0.3276, 0, 0.5], ["F", "2c", "1/3", "2/3", 0], ["F", "3f", 0.7151, 0, 0]], "relaxed_in": "r²SCAN+U (U = 1 eV on Pu)", "starting_structure": "a calculated one from the Alexandria database"}, "values": {"magnetic_order": "ferromagnetic", "kind_of_order_is_decided_in_this_method": false, "net_moment_μB_per_formula_unit": 16.0, "magnetisation_T": 0.68, "site_moments_μB": {"Pu": 4.72}, "spin_polarisation_at_fermi_level_percent": 100, "whole_band_gap_of_the_insulating_spin_eV": 4.8, "with_spin_orbit": {"sizes_of_spin_moments_μB": {"Pu": 4.56}, "net_spin_moment_μB_per_formula_unit": 15.56}, "without_it_on_the_same_k_points": {"sizes_of_spin_moments_μB": {"Pu": 4.72}, "net_spin_moment_μB_per_formula_unit": 16.0}, "list_of_orders": [{"order": "parallel spins", "energy_meV_per_magnetic_atom": 0}, {"order": "spins opposed in 1/3 of the Pu–Pu pairs at 4.12 Å, 2/3 at 4.53 Å, none at 5.81 Å and 2/3 at 7.37 Å", "energy_meV_per_magnetic_atom": 1.8}, {"order": "spins opposed in 2/3 of the Pu–Pu pairs at 4.12 Å, none at 4.53 Å, none at 5.81 Å and 2/5 at 7.37 Å", "energy_meV_per_magnetic_atom": 1.8}, {"order": "spins opposed in 2/3 of the Pu–Pu pairs at 4.12 Å, 2/3 at 4.53 Å, none at 5.81 Å and 27% at 7.37 Å", "energy_meV_per_magnetic_atom": 2.5}]}, "ground_state": {"method": "r²SCAN+U", "program": "dft", "energy_above_hull_meV_per_atom": 89}, "notes_on_the_results": {"notes": ["By their coarse meshes of k-points, the list's energies can be several meV off.", "The magnetic order is undecided, since the lowest states are too close to rank with confidence. One of them has opposed spins and no net moment, and the values are for another. The pairs that Br or F bridges at over 140° are Pu–F–Pu at 4.53 Å (141°); and Pu–Br–Pu at 5.81 Å (172°).", "This is the lowest state found from 11 collinear starts. The list's distances and energies, per Pu, are from rougher runs with fewer k-points, on the structure relaxed from parallel spins. With the full k-points, and relaxed only where that promised a gain, the best other state (spins opposed in 2/3 of the pairs at 4.12 Å, 2/3 at 4.53 Å, none at 5.81 Å and 2/3 at 7.37 Å) lies 2.9 meV per Pu higher. The list leaves out further states, from +2.5 up.", "The electrons with a U may settle in several states, and this is the lowest that a search found in this cell.", "It is a half-metal, with its gap in the minority spin.", "The crystal comes out as a metal with its U, which suits insulators: a U favours moments, and an order of charges or orbitals that would open a gap can be missed."]}}